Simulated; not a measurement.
{"formula": "TaMo10", "space_group": "C2/m", "property": "electric field gradients and quadrupole couplings", "method": {"name": "r²SCAN", "program": "dft", "known_error": "In our tests on 74 crystals, 83 quadrupole couplings of various elements lay typically 10% from the measured ones, and within 25% four times in five, though small ones can be far off."}, "notes": ["Spin–orbit coupling is left out, which can move the gradients at and beside Ta. In our tests it moved some heavy elements' by next to nothing, and Bi's in Bi₂Se₃ by over half."], "caution": "Some of these results are doubtful; see the notes after them.", "structure": {"cell": {"a": 13.049, "b": 4.474, "c": 6.889, "beta": 120.06}, "sites": [["Ta", "2a", 0, 0, 0], ["Mo", "4i", 0.0912, 0, 0.4566], ["Mo", "4i", 0.1829, 0, 0.908], ["Mo", "4i", 0.272, 0, 0.363], ["Mo", "4i", 0.3617, 0, 0.8162], ["Mo", "4i", 0.455, 0, 0.2729]], "relaxed_in": "r²SCAN", "starting_structure": "a guess, made by putting other elements into another crystal's structure, and relaxing or resizing it with learned potentials"}, "values": {"sites": null}, "ground_state": {"method": "r²SCAN", "program": "dft", "energy_above_hull_meV_per_atom": 4, "magnetic_order": "none"}, "notes_on_the_results": {"notes": ["The gradients are for atoms at rest. Vzz is the tensor's principal value of largest size, in 10²¹ V/m², and η its asymmetry. C_Q is the size of eQVzz/h, for ⁹⁵Mo, which has spin 5/2 and Q = −22 mb (Stone, IAEA, INDC(NDS)-0833, 2021). A site's number counts its element's sites in the structure's order. None is given as a value, since a gradient at Mo didn't settle.", "The gradient at Mo1 didn't settle, since its Vzz of about +0.61 changes by 0.27 on a coarser mesh of k-points.", "The gradient at Mo2 didn't settle, since its Vzz of about +0.41 changes by 0.26 on a coarser mesh of k-points.", "The gradient at Mo3 didn't settle, since its Vzz of about −0.77 changes by 0.28 on a coarser mesh of k-points.", "The gradient at Mo4 didn't settle, since its Vzz of about +0.30 changes by 0.28 on a coarser mesh of k-points.", "The gradient at Mo5 didn't settle, since its Vzz of about +1.08 changes by 0.30 on a coarser mesh of k-points.", "Vzz at other sites: Ta −0.63 (with η = 0.98, so of unsure sign). Vzz at Ta is unsure, since it changes much with the k-points.", "At another element's site that isn't called unsure, a coarser mesh of k-points may change the gradient by up to a quarter, or by 0.04 × 10²¹ V/m² where it is small."]}, "run_times": {"this_property": ["r²SCAN single point with electric field gradients, 2 runs (11 atoms): 7 s (560 k-points) and 11 s (1,125 k-points) on 16 vCPUs (AMD EPYC)."]}}